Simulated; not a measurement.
{"material": "amorphous As₂₉Ge₂₁Se₅₀", "family": "infrared chalcogenide glasses", "design": {"base": "Se", "second": "Ge", "second_percent": 21, "third": "As", "third_percent": 29, "fourth": null, "fourth_percent": 0}, "nominal_atomic_percent": {"As": 29.0, "Ge": 21.0, "Se": 50.0}, "method": "One cell of this glass, which learned potentials quenched from the melt and DFT then relaxed. One cell's values scatter about the glass's. The melts were cooled under a load, which was chosen to bring six trial glasses near their measured densities. So fast a quench leaves more disorder than a real glass has, and the composition may really crystallise or unmix. VASP then calculated the cells in r²SCAN+rVV10 at one k-point, without spin. A cell counts as relaxed if no force is over 0.15 eV/Å. A learned potential proposes how the ions follow a strain or a field, and directions in which it slides are pinned. That can leave one cell's modulus a fifth too high. The moduli are Voigt's averages, an upper bound. Neighbours are counted within 0.4 Å of the sum of their covalent radii but not across four-membered rings, and their means are over the atoms. The mean bond length averages each kind of bond's median. The formation energy is from the elements' crystals and molecules, whose runs had their own cutoff and k-meshes, with no correction. The electrons' responses are plain r²SCAN's. The spectrum is of independent electrons on a finer mesh, with the empty bands raised by HSE06's shift. Tauc's line is fitted where α is 100,000 to 400,000 per cm. The index is at 1550 nm, from that spectrum alone. The index leaves out the defects' absorption, below the Tauc gap or under 0.25 eV in r²SCAN. A nearly gapless cell's index can be a fifth from the others'.", "check_against_measurements": {"summary": "Against measurements on chalcogenide films and glasses, this method's mean error, and its root-mean-square error in a change, were: density 3% low and 4% (32 cases, and 1 with no value); Young's modulus 14% low and 20% (32 cases); index 7% high and 11% (18 cases); dielectric constant κ 4% high and 24% (8 cases, and 2 with no value); Tauc gap 22% low and 29% (27 cases). Over amorphous materials of all sorts, they were 1% high and 2% for 50 bond lengths, and 1% high and 13% for 53 coordination numbers. Between like materials the Tauc gap did no better than predicting no change. There were too few cases to judge dielectric constant κ. No formation energy or thermal conductivity was compared.", "properties": {"density": {"bar": "met", "least_change_taken_as_resolved": "10%"}, "Young's modulus": {"bar": "missed, with an error in a change of 20%, against a bar of 13% and 44% for predicting no change", "least_change_taken_as_resolved": "22%"}, "refractive index": {"bar": "missed, with an error in a change of 11%, against a bar of 3.5% and 22% for predicting no change", "least_change_taken_as_resolved": "13%"}, "mean bond length": {"bar": "missed, with an error in a change of 2.7% among films, against a bar of 2% and 22% for predicting no change", "least_change_taken_as_resolved": "4%"}, "mean coordination number": {"bar": "missed, with an error in a change of 13% (15% among films), against a bar of 10% and 69% for predicting no change", "least_change_taken_as_resolved": "17%"}}, "failed": {"Tauc gap, between like materials": "an error in a change of 29%, against a bar of 9% and 24% for predicting no change"}}, "atoms_in_the_cell": {"As": 28, "Ge": 21, "Se": 49}, "density_g_per_cm3": 4.353, "youngs_modulus_gpa": 17.819, "mean_coordination": 2.714, "mean_bond_length_angstrom": 2.424, "formation_energy_ev_per_atom": -0.1, "static_dielectric_constant": 9.483, "refractive_index": 2.763, "tauc_gap_ev": 1.473, "bulk_modulus_gpa": 13.703, "shear_modulus_gpa": 6.943, "electronic_dielectric_constant": 7.222, "hse06_gap_between_levels_at_gamma_ev": 1.543, "failures": [], "structure_from_the_learned_potential": {"cubic_cell_side_angstrom": 14.152, "positions_angstrom": {"As": [[0.81, 10.845, 5.015], [7.909, 6.498, 8.998], [2.6, 12.448, 4.271], [8.93, 1.782, 1.749], [0.246, 6.415, 2.019], [4.739, 6.512, 4.009], [1.054, 12.906, 12.164], [7.916, 5.626, 1.097], [5.202, 4.437, 6.829], [11.986, 13.995, 3.407], [8.13, 3.422, 14.137], [3.825, 2.52, 9.89], [2.509, 4.599, 9.444], [7.962, 14.072, 9.513], [13.813, 1.584, 3.953], [12.836, 9.113, 7.336], [6.326, 12.814, 10.753], [2.061, 7.883, 1.021], [1.16, 13.8, 9.826], [7.938, 7.934, 12.463], [13.081, 12.641, 9.695], [0.648, 7.947, 8.283], [11.604, 0.338, 9.028], [7.282, 1.719, 7.908], [8.128, 13.867, 12.907], [2.599, 1.793, 11.904], [2.488, 9.033, 5.24], [9.833, 12.974, 8.167]], "Ge": [[9.935, 9.321, 5.063], [12.276, 0.477, 6.7], [5.901, 2.001, 3.272], [7.205, 10.66, 9.975], [11.298, 5.833, 8.153], [5.866, 5.085, 9.165], [13.713, 7.256, 10.343], [9.111, 11.624, 12.731], [9.471, 10.051, 1.215], [10.476, 6.902, 2.817], [0.383, 9.167, 12.458], [13.116, 7.482, 5.545], [6.279, 4.985, 2.789], [11.963, 4.201, 0.63], [1.82, 10.051, 8.748], [1.24, 2.873, 0.861], [3.21, 9.174, 2.891], [5.88, 0.265, 6.463], [1.07, 13.98, 2.987], [8.991, 0.517, 6.591], [5.031, 10.939, 6.772]], "Se": [[4.046, 6.316, 10.02], [1.069, 11.789, 7.257], [12.825, 12.946, 12.074], [4.561, 13.113, 7.866], [4.366, 1.3, 4.922], [0.461, 9.63, 0.6], [7.481, 10.586, 0.007], [13.436, 5.846, 13.981], [10.351, 7.88, 0.675], [1.201, 7.014, 4.889], [9.132, 1.096, 11.21], [10.258, 3.974, 13.14], [1.833, 10.742, 11.282], [3.275, 11.461, 2.199], [13.469, 12.693, 1.997], [4.101, 9.667, 8.699], [2.29, 3.828, 13.089], [7.596, 13.435, 5.121], [2.443, 0.853, 1.287], [2.826, 4.445, 7.068], [13.138, 2.114, 0.624], [11.066, 11.182, 14.017], [12.434, 8.944, 11.447], [0.266, 1.322, 6.266], [5.501, 8.549, 3.046], [8.788, 7.157, 4.371], [10.662, 1.969, 5.728], [6.329, 6.677, 13.791], [10.042, 0.317, 0.279], [5.696, 6.721, 6.192], [1.427, 7.145, 11.852], [8.849, 6.097, 11.136], [9.167, 10.902, 3.348], [7.326, 10.408, 7.631], [6.141, 8.761, 11.055], [12.402, 5.302, 6.113], [0.578, 1.839, 10.55], [5.922, 3.299, 10.755], [10.861, 8.152, 8.291], [7.491, 3.501, 4.239], [4.798, 3.421, 1.765], [1.571, 4.477, 2.602], [12.089, 8.548, 3.662], [6.965, 0.398, 1.891], [11.99, 12.641, 5.423], [12.65, 5.164, 10.026], [9.503, 10.523, 10.674], [11.203, 4.626, 2.848], [9.231, 4.68, 8.035]]}}, "structure_relaxed_by_dft": {"cubic_cell_side_angstrom": 14.191, "positions_angstrom": {"As": [[0.803, 10.855, 5.097], [7.931, 6.457, 8.858], [2.559, 12.54, 4.381], [9.089, 1.974, 1.656], [0.265, 6.416, 2.148], [4.776, 6.473, 3.924], [1.033, 12.988, 12.175], [7.986, 5.732, 1.01], [5.123, 4.4, 6.782], [11.982, 13.978, 3.485], [8.241, 3.528, 14.069], [3.832, 2.483, 9.939], [2.528, 4.61, 9.538], [8.004, 0.366, 9.578], [13.764, 1.588, 3.986], [12.894, 9.138, 7.372], [6.292, 13.022, 10.491], [2.058, 7.909, 1.122], [1.074, 13.883, 9.837], [7.921, 7.917, 12.415], [12.997, 12.765, 9.767], [0.641, 7.956, 8.354], [11.564, 0.483, 9.132], [7.207, 1.823, 7.7], [7.457, 13.537, 12.699], [2.638, 1.799, 12.005], [2.573, 9.125, 5.318], [9.717, 13.204, 8.337]], "Ge": [[10.011, 9.303, 5.109], [12.297, 0.507, 6.799], [6.025, 1.989, 3.157], [7.22, 10.726, 9.894], [11.346, 5.833, 8.169], [5.898, 5.039, 9.083], [13.714, 7.292, 10.395], [8.756, 11.497, 12.869], [9.421, 9.966, 1.281], [10.563, 6.901, 2.824], [0.406, 9.2, 12.524], [13.218, 7.494, 5.591], [6.392, 5.018, 2.722], [12.039, 4.225, 0.646], [1.827, 10.058, 8.815], [1.273, 2.915, 0.93], [3.204, 9.262, 2.938], [5.928, 0.235, 6.317], [1.026, 14.035, 3.023], [8.989, 0.565, 6.582], [5.047, 10.894, 6.699]], "Se": [[4.106, 6.294, 10.014], [1.044, 11.81, 7.352], [12.858, 12.982, 12.182], [4.621, 13.119, 7.744], [4.424, 1.139, 4.679], [0.491, 9.674, 0.632], [7.324, 10.239, 0.161], [13.556, 5.864, 14.115], [10.594, 7.969, 0.709], [1.299, 7.064, 5.0], [9.34, 0.782, 12.144], [10.387, 4.181, 13.14], [1.871, 10.774, 11.313], [3.27, 11.564, 2.288], [13.49, 12.692, 2.057], [4.105, 9.666, 8.665], [2.347, 3.837, 13.185], [7.715, 13.409, 5.099], [2.454, 0.876, 1.373], [2.756, 4.373, 7.15], [13.222, 2.13, 0.662], [10.786, 11.316, 14.077], [12.48, 9.009, 11.508], [0.261, 1.301, 6.305], [5.493, 8.552, 2.989], [8.864, 7.139, 4.383], [10.717, 1.979, 5.732], [6.321, 6.537, 13.66], [10.297, 0.553, 0.156], [5.669, 6.705, 6.137], [1.432, 7.184, 11.854], [8.87, 6.13, 11.012], [9.239, 10.888, 3.395], [7.345, 10.361, 7.567], [6.149, 8.823, 11.014], [12.498, 5.315, 6.139], [0.582, 1.882, 10.681], [5.973, 3.261, 10.698], [10.944, 8.164, 8.373], [7.561, 3.518, 4.21], [4.936, 3.441, 1.649], [1.627, 4.477, 2.703], [12.177, 8.539, 3.706], [7.187, 0.478, 1.766], [12.02, 12.678, 5.539], [12.661, 5.191, 10.093], [9.427, 10.566, 10.777], [11.231, 4.616, 2.859], [9.303, 4.64, 7.952]]}}, "run_times": ["melt and quench on a learned NEP in LAMMPS, and an anneal on PET-MAD-S 1.6, 6 runs (98 to 102 atoms): 1,359 to 1,434 s each on 4 vCPUs (AMD EPYC).", "r²SCAN+rVV10 relaxation in VASP, 6 runs (98 to 102 atoms): 789 to 2,566 s each on 16 vCPUs (AMD EPYC).", "r²SCAN response to a field in VASP, 4 runs (98 to 102 atoms): 1,369 to 3,013 s each on 16 vCPUs (AMD EPYC).", "r²SCAN+rVV10 force constants in VASP, 4 runs (98 to 102 atoms): 448 to 794 s each on 16 vCPUs (AMD EPYC).", "r²SCAN+rVV10 elastic constants in VASP, 6 runs (98 to 102 atoms): 597 to 2,359 s each on 16 vCPUs (AMD EPYC, Intel Xeon).", "HSE06 levels in VASP, 4 runs (98 to 102 atoms): 127 to 319 s each on 16 vCPUs (AMD EPYC, Intel Xeon).", "r²SCAN optical spectrum in VASP, 4 runs (98 to 102 atoms): 424 to 1,058 s each on 16 vCPUs (AMD EPYC)."]}